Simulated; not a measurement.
{"series": "Responses to fields and strains: ZrO2, in a cell of 32 formula units, as a film at -1% strain", "what_changes": "the film's plane", "about": "These values are gathered from the members' own records, and the series may have further members that aren't given here. A pair of members is compared in the methods that have both. The methods disagree on it if two put it in opposite orders, each by more than any stated margin, and it's otherwise too close to tell if one is within that margin. Signs are counted likewise. A percentage is null where the mean size is within the margin. Agreement between methods doesn't show that they're right.", "quantities": [{"quantity": "the polar phase's static permittivity normal to the film", "methods_and_checks": ["DFT, for one domain at 0 K, from structures that the learned potential PET-MAD proposed. Each functional has its own relaxations. Against measurements, the static permittivity of stress-free cells in r²SCAN+rVV10 had errors of −31 to +145% (8 values) in HfO2 and its alloys and −11 to +27% (6 values) in ZrO2 and its alloys."], "members": [{"member": "(001)", "r²SCAN+rVV10": 26.1, "r²SCAN": 26.8, "PBEsol": 26.8, "LDA": 25.1}, {"member": "(111)", "r²SCAN+rVV10": 25.0, "r²SCAN": 25.8, "PBEsol": 26.3, "LDA": 24.5}, {"member": "(011)", "r²SCAN+rVV10": 26.2, "r²SCAN": 27.1, "PBEsol": 27.6, "LDA": 25.6}, {"member": "(101)", "r²SCAN+rVV10": 24.3, "r²SCAN": 25.0, "PBEsol": 25.2, "LDA": 23.5}], "agreement": {"margin": 0.3, "all methods": {"on_each_member's_sign": {"agree": 4, "disagree": 0}, "on_each_pair's_order": {"agree": 5, "disagree": 0, "too_close_to_tell": 1}}, "r²SCAN against r²SCAN+rVV10": {"on_each_member's_sign": {"agree": 4, "disagree": 0}, "on_each_pair's_order": {"agree": 5, "disagree": 0, "too_close_to_tell": 1}, "mean_difference": 0.775, "mean_absolute_difference_as_percent_of_the_mean_size": 3.1, "mean_absolute_difference_in_changes_between_members_as_percent_of_their_mean_size": 10.3}, "PBEsol against r²SCAN+rVV10": {"on_each_member's_sign": {"agree": 4, "disagree": 0}, "on_each_pair's_order": {"agree": 5, "disagree": 0, "too_close_to_tell": 1}, "mean_difference": 1.08, "mean_absolute_difference_as_percent_of_the_mean_size": 4.2, "mean_absolute_difference_in_changes_between_members_as_percent_of_their_mean_size": 36.8}, "LDA against r²SCAN+rVV10": {"on_each_member's_sign": {"agree": 4, "disagree": 0}, "on_each_pair's_order": {"agree": 5, "disagree": 0, "too_close_to_tell": 1}, "mean_difference": -0.725, "mean_absolute_difference_as_percent_of_the_mean_size": 2.9, "mean_absolute_difference_in_changes_between_members_as_percent_of_their_mean_size": 25.0}}}, {"quantity": "the polar phase's e33, in C/m²", "methods_and_checks": ["DFT, for one domain at 0 K, from structures that the learned potential PET-MAD proposed. Each functional has its own relaxations. Signs are for an axis along the polarisation, as counted from the fluorite structure. This quantity wasn't checked against measurements in HfO2 or ZrO2."], "members": [{"member": "(001)", "r²SCAN+rVV10": -1.33, "r²SCAN": -1.14, "PBEsol": -1.24, "LDA": -1.49}, {"member": "(111)", "r²SCAN+rVV10": -1.87, "r²SCAN": -1.66, "PBEsol": -1.76, "LDA": -2.03}, {"member": "(011)", "r²SCAN+rVV10": -1.7, "r²SCAN": -1.47, "PBEsol": -1.59, "LDA": -1.87}, {"member": "(101)", "r²SCAN+rVV10": -1.81, "r²SCAN": -1.62, "PBEsol": -1.71, "LDA": -1.95}], "agreement": {"margin": 0.015, "all methods": {"on_each_member's_sign": {"agree": 4, "disagree": 0}, "on_each_pair's_order": {"agree": 6, "disagree": 0}}, "r²SCAN against r²SCAN+rVV10": {"on_each_member's_sign": {"agree": 4, "disagree": 0}, "on_each_pair's_order": {"agree": 6, "disagree": 0}, "mean_difference": 0.205, "mean_absolute_difference_as_percent_of_the_mean_size": 12.2, "mean_absolute_difference_in_changes_between_members_as_percent_of_their_mean_size": 8.1}, "PBEsol against r²SCAN+rVV10": {"on_each_member's_sign": {"agree": 4, "disagree": 0}, "on_each_pair's_order": {"agree": 6, "disagree": 0}, "mean_difference": 0.103, "mean_absolute_difference_as_percent_of_the_mean_size": 6.1, "mean_absolute_difference_in_changes_between_members_as_percent_of_their_mean_size": 4.0}, "LDA against r²SCAN+rVV10": {"on_each_member's_sign": {"agree": 4, "disagree": 0}, "on_each_pair's_order": {"agree": 6, "disagree": 0}, "mean_difference": -0.157, "mean_absolute_difference_as_percent_of_the_mean_size": 9.4, "mean_absolute_difference_in_changes_between_members_as_percent_of_their_mean_size": 5.2}}}, {"quantity": "the polar phase's d33 with its plane clamped, in pm/V", "methods_and_checks": ["DFT, for one domain at 0 K, from structures that the learned potential PET-MAD proposed. Each functional has its own relaxations. Signs are for an axis along the polarisation, as counted from the fluorite structure. This quantity wasn't checked against measurements in HfO2 or ZrO2."], "members": [{"member": "(001)", "r²SCAN+rVV10": -3.41, "r²SCAN": -2.87, "PBEsol": -3.27, "LDA": -3.82}, {"member": "(111)", "r²SCAN+rVV10": -2.88, "r²SCAN": -3.08, "PBEsol": -2.74, "LDA": -2.45}, {"member": "(011)", "r²SCAN+rVV10": -1.7, "r²SCAN": -1.41, "PBEsol": -1.41, "LDA": -1.67}, {"member": "(101)", "r²SCAN+rVV10": -4.97, "r²SCAN": -5.5, "PBEsol": -4.9, "LDA": -4.27}], "agreement": {"margin": 0.05, "all methods": {"on_each_member's_sign": {"agree": 4, "disagree": 0}, "on_each_pair's_order": {"agree": 5, "disagree": 1}}, "r²SCAN against r²SCAN+rVV10": {"on_each_member's_sign": {"agree": 4, "disagree": 0}, "on_each_pair's_order": {"agree": 5, "disagree": 1}, "mean_difference": 0.025, "mean_absolute_difference_as_percent_of_the_mean_size": 12.0, "mean_absolute_difference_in_changes_between_members_as_percent_of_their_mean_size": 35.8}, "PBEsol against r²SCAN+rVV10": {"on_each_member's_sign": {"agree": 4, "disagree": 0}, "on_each_pair's_order": {"agree": 6, "disagree": 0}, "mean_difference": 0.16, "mean_absolute_difference_as_percent_of_the_mean_size": 4.9, "mean_absolute_difference_in_changes_between_members_as_percent_of_their_mean_size": 6.4}, "LDA against r²SCAN+rVV10": {"on_each_member's_sign": {"agree": 4, "disagree": 0}, "on_each_pair's_order": {"agree": 6, "disagree": 0}, "mean_difference": 0.188, "mean_absolute_difference_as_percent_of_the_mean_size": 12.1, "mean_absolute_difference_in_changes_between_members_as_percent_of_their_mean_size": 36.1}}}, {"quantity": "the tetragonal phase's static permittivity normal to the film, with its fourfold axis in the film's plane", "methods_and_checks": ["DFT, for one domain at 0 K, from structures that the learned potential PET-MAD proposed. Each functional has its own relaxations. Against measurements, the static permittivity of stress-free cells in r²SCAN+rVV10 had errors of −31 to +145% (8 values) in HfO2 and its alloys and −11 to +27% (6 values) in ZrO2 and its alloys."], "members": [{"member": "(001)", "r²SCAN+rVV10": 60.0, "r²SCAN": 69.2, "PBEsol": 64.8, "LDA": 50.9}, {"member": "(011)", "r²SCAN+rVV10": 89.4, "r²SCAN": 117.1, "PBEsol": 94.5, "LDA": 62.8}], "agreement": {"margin": 0.6, "all methods": {"on_each_member's_sign": {"agree": 2, "disagree": 0}, "on_each_pair's_order": {"agree": 1, "disagree": 0}}, "r²SCAN against r²SCAN+rVV10": {"on_each_member's_sign": {"agree": 2, "disagree": 0}, "on_each_pair's_order": {"agree": 1, "disagree": 0}, "mean_difference": 18.4, "mean_absolute_difference_as_percent_of_the_mean_size": 24.7, "mean_absolute_difference_in_changes_between_members_as_percent_of_their_mean_size": 62.9}, "PBEsol against r²SCAN+rVV10": {"on_each_member's_sign": {"agree": 2, "disagree": 0}, "on_each_pair's_order": {"agree": 1, "disagree": 0}, "mean_difference": 4.95, "mean_absolute_difference_as_percent_of_the_mean_size": 6.6, "mean_absolute_difference_in_changes_between_members_as_percent_of_their_mean_size": 1.0}, "LDA against r²SCAN+rVV10": {"on_each_member's_sign": {"agree": 2, "disagree": 0}, "on_each_pair's_order": {"agree": 1, "disagree": 0}, "mean_difference": -17.9, "mean_absolute_difference_as_percent_of_the_mean_size": 23.9, "mean_absolute_difference_in_changes_between_members_as_percent_of_their_mean_size": 59.5}}}, {"quantity": "the monoclinic phase's static permittivity normal to the film, with its long axis (when stress-free) at about 45° to the film's normal, its twofold axis in the film's plane and the normal within its acute angle", "methods_and_checks": ["DFT, for one domain at 0 K, from structures that the learned potential PET-MAD proposed. Each functional has its own relaxations. Against measurements, the static permittivity of stress-free cells in r²SCAN+rVV10 had errors of −31 to +145% (8 values) in HfO2 and its alloys and −11 to +27% (6 values) in ZrO2 and its alloys."], "members": [{"member": "(011)", "r²SCAN+rVV10": 20.2, "r²SCAN": 20.7, "PBEsol": 21.2, "LDA": 20.0}, {"member": "(101)", "note": "In every method the monoclinic cell lies 38 to 42% of the way from the pure phase to the tetragonal phase, so its permittivity can be far from an undistorted one's.", "r²SCAN+rVV10": 32.0, "r²SCAN": 31.0, "PBEsol": 29.1}], "agreement": {"margin": 0.3, "all methods": {"on_each_member's_sign": {"agree": 2, "disagree": 0}, "on_each_pair's_order": {"agree": 1, "disagree": 0}}, "r²SCAN against r²SCAN+rVV10": {"on_each_member's_sign": {"agree": 2, "disagree": 0}, "on_each_pair's_order": {"agree": 1, "disagree": 0}, "mean_difference": -0.25, "mean_absolute_difference_as_percent_of_the_mean_size": 2.9, "mean_absolute_difference_in_changes_between_members_as_percent_of_their_mean_size": 12.7}, "PBEsol against r²SCAN+rVV10": {"on_each_member's_sign": {"agree": 2, "disagree": 0}, "on_each_pair's_order": {"agree": 1, "disagree": 0}, "mean_difference": -0.95, "mean_absolute_difference_as_percent_of_the_mean_size": 7.5, "mean_absolute_difference_in_changes_between_members_as_percent_of_their_mean_size": 33.1}}}]}